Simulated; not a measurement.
{"formula": "BaZn3ScGaO7", "space_group": "P6_3mc", "property": "spin–orbit splittings at the band edges", "method": {"name": "r²SCAN with spin–orbit coupling", "program": "dft", "known_error": "In our tests on 11 semiconductors with no atom heavier than tellurium, r²SCAN's split-off energies were typically 5% under the measured ones (in Carrier and Wei, arXiv:cond-mat/0403409), while its gaps are usually too narrow, and its spin splittings have had only one test against measurement (Sakano et al., arXiv:1205.3005)."}, "notes": ["The bands, and so the gap, were made self-consistent with spin–orbit coupling, with no atom moved.", "The remaining notes are on the crystal's structure and ground state.", "The gap in r²SCAN is typically 20 to 30% too narrow, by our tests."], "structure": {"cell": {"a": 6.202, "c": 10.072}, "sites": [["Ba", "2b", "1/3", "2/3", 0], ["Zn", "6c", 0.1729, 0.8271, 0.3213], ["Sc", "2b", "1/3", "2/3", 0.6409], ["Ga", "2a", 0, 0, 0.0724], ["O", "2a", 0, 0, 0.2562], ["O", "6c", 0.1643, 0.8357, 0.5163], ["O", "6c", 0.4914, 0.5086, 0.7579]], "relaxed_in": "r²SCAN", "starting_structure": "a calculated one from the Materials Project"}, "values": {"r²SCAN_gap_without_the_coupling_eV": 2.99, "r²SCAN_gap_with_the_coupling_eV": 2.98, "valence_top_at": "Γ", "conduction_bottom_at": "Γ", "valence_spin_splitting_meV": 0, "valence_spin_splitting_coefficient_α_eV_Å": "under 0.05", "conduction_spin_splitting_meV": 0, "conduction_spin_splitting_coefficient_α_eV_Å": "under 0.05"}, "ground_state": {"method": "r²SCAN", "program": "dft", "energy_above_hull_meV_per_atom": 0, "magnetic_order": "none"}, "notes_on_the_results": {"notes": ["Without the coupling, neither edge is a threefold level that lies clear of the other bands, so no split-off energy is given.", "Spins at the valence edge: the band's two branches lie within 1 meV of each other. Near Γ they have no splitting that is linear in k, or one with a coefficient under 0.05 eV Å.", "Spins at the conduction edge: the band's two branches lie within 1 meV of each other. Near Γ they have no splitting that is linear in k, or one with a coefficient under 0.05 eV Å."]}, "run_times": {"this_property": ["r²SCAN+SOC single point with band energies (26 atoms, 48 k-points, with a search for the band edges): 3.6 min on 16 vCPUs (AMD EPYC)."]}}